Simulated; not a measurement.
{"what": "The least recoil energy that knocks SiO₂ off a surface, as in sputtering and in the ion step of plasma atomic layer etching", "surface": "Si₀.₅Ge₀.₅(100)-(2×1), with one H on each dimer atom, then modified (added O: 4 in the cell, or 3.3 per nm²)", "kick": "It's given to the group SiO₂, led by its Si, with ligands that it shared with its neighbours, along the outward normal. All its atoms get the same velocity, whereas a real collision usually hits one. Of a recoil of the Si alone, only 47% would be the motion of the group as a whole, so its threshold could be quite different.", "series": "Other records change the material, its ending, the modifier, its coverage, the kicked atoms or the angle.", "method": "Born–Oppenheimer molecular dynamics in plane-wave PAW DFT, with r²SCAN in VASP, a cutoff of 400 eV and no dipole correction. It has a shifted 2×2 mesh, Gaussian smearing of 0.08 eV, whose free energy it follows, and the PAW files Ge, H, O and Si.", "search": "The kicked atoms are given one common velocity, and the rest start still, at 0 K. Velocity Verlet moves them on VASP's forces, with no thermostat and a time step that keeps each move under about 0.1 Å. As bonds stretch, the electrons are solved again from spin-polarised starts, and a lower state is taken. A trial near the threshold then goes back to about where that state became the lower. The energy that it still gains is added to the outward motion of the kicked atoms and their ligands. A trial ends once the leading atom has turned back, or has come clear, with whatever it carries, by 2.5 Å more than the covalent radii's sum and at least 4 Å, or by 0.8 Å less once it's over the whole slab and pulled by under 0.2 eV/Å. One that does neither in 1.6 ps or 700 steps, or that nears the slab's next image, counts as not leaving. One that is clear counts as leaving if it has energy to spare. That is its kinetic energy along the normal, less the binding that remains and the numerical drift of the total energy, of which a hot molecule, or one with atoms that weren't kicked, is charged only its rise's share. The binding comes from the slab and the fragment calculated apart, each neutral and as it stands. Kicks are tried until one that takes it off and one that doesn't lie within 6%. That assumes that a stronger kick never does less, which can fail where the atom runs into others or can take them with it. Where that seemed likely, a weaker kick was tried too.", "limits": "This is one site and one direction, and counts only the first flight. What leaves is taken to be neutral, and the electrons stay in their lowest state that was found. Their total spin is free to change, which a real flight may be too quick for, and would then cost more. There are no vibrations, which would spread the threshold, and no spin–orbit coupling, which would lower it for a heavy open-shell atom. It isn't the ion energy at which sputtering begins, since an ion passes on only part of its energy, and that has to be turned outwards.", "check_against_measurements": "Three thresholds in r²SCAN were checked against electron-beam damage. A threshold's largest part is the energy to free an atom, which was checked by 24 elements' cohesive energies, without zero-point or spin–orbit terms. In r²SCAN those are a mean of 0.36 eV (6%) off, and the differences between elements 0.51 eV (25%), of which 94% have the right sign. The three thresholds meet the marks that were set beforehand, and those differences miss theirs, of 20%. Neither check has a surface of this sort, so it's unchecked.", "slab": "Ge₂₈H₂₄O₄Si₂₈, over 122 Å². The slab was cut from the bulk crystal, with 7 atomic layers and an H-capped back. The lowest 2 layers and their H are held. Of the surface before its modification: The alloy is one random arrangement, with each layer half Ge and every dimer Si–Ge, whereas Ge gathers at a real face. The modified layer is the lowest, in r²SCAN+rVV10 in our DFT code, of those that learned potentials proposed after 4,592 trial structures. A plasma leaves a layer that is less ordered, and often thicker. Its lattice is r²SCAN+rVV10's, from our DFT code. Its free atoms were relaxed in r²SCAN in VASP, to a largest force of 0.03 eV/Å.", "threshold_in_r²SCAN": {"eV": 15.5, "between_eV": [15.31, 16.15], "found": "where the spare energy vanishes, by interpolation", "the_Si_leaves_just_above_it_as": "SiO", "note": "After a kick of 15.31 eV, SiO comes clear, but too slowly along the normal to get away. It then still has 1.3 eV of sideways motion, and wasn't followed further, so it might bounce off, and a kick under this threshold remove it in the end."}, "the_kicked_atoms": {"about": "In r²SCAN, before the kick. Bonds are judged by distance, up to 1.25 times the covalent radii's sum, but none is counted between a compound's cations, and only one for an H on a non-metal. Bader's charges scatter by about 0.1 e between like atoms, and divide a bond between the host's own atoms unreliably.", "kicked_mass_Da": 60.1, "depth_of_the_Si_under_the_highest_atom_Å": 2.69, "bonds_to_the_rest_Å": {"Si–Ge": [2.31], "Si–O": [1.63], "O–Si": [1.64, 1.67]}, "bonds_within_the_group_Å": {"Si–O": [1.62, 1.64]}, "in_the_way": "Going straight, a kicked Si would pass 2.57 Å from Si 70. They're 2.89 Å apart at rest, and their covalent radii sum to 2.22.", "Bader_charges_e": {"the_kicked_Si": 2.57, "the_whole_group": -0.68, "mean_of_the_atoms_that_hold_it": {"Ge": 0.02, "O": -1.65, "Si": 1.71}}, "the_slab's_gap_on_these_k_points_eV": 1.84}, "frozen_removal_energy": {"about": "The energy to take the kicked atoms far away with every atom frozen, theirs and the slab's, as single points on the r²SCAN structure. The slab and the free atoms are each neutral, and each the lowest that a few starting spins led to. The other methods start from r²SCAN's electronic states, and only rVV10 has long-range dispersion. Nothing relaxes, so it's more than a desorption energy.", "eV": {"r²SCAN": 13.3, "r²SCAN+rVV10": 13.56, "PBEsol": 12.77, "RPBE": 11.1, "HSE06": 13.66}, "the_methods": "agree that it costs energy", "spread_eV": 2.56, "spread_%_of_r²SCAN's": 19.3, "moments_in_r²SCAN_μB": {"free SiO₂": 0, "the slab that is left": 0.0}}, "trials_in_r²SCAN": [{"kick_eV": 15.31, "outcome": "SiO comes clear, but would fall back", "kicked_atoms_that_the_Si_left_behind": ["O"], "after_fs": 248, "steps_calculated": 170, "highest_rise_of_the_group's_centre_Å": 5.21, "kinetic_energy_along_the_normal_eV": 0.08, "binding_that_remains_eV": 0.04, "spare_eV": -0.07, "gained_by_changes_of_spin_state_eV": 0.03, "drift_of_the_total_energy_%_of_the_kick": 2.1}, {"kick_eV": 16.15, "outcome": "SiO leaves", "kicked_atoms_that_the_Si_left_behind": ["O"], "after_fs": 177, "steps_calculated": 122, "highest_rise_of_the_group's_centre_Å": 5.23, "kinetic_energy_along_the_normal_eV": 0.63, "binding_that_remains_eV": 0.17, "spare_eV": 0.32, "gained_by_changes_of_spin_state_eV": 0.04, "drift_of_the_total_energy_%_of_the_kick": 1.8}, {"kick_eV": 18.92, "outcome": "SiO leaves", "kicked_atoms_that_the_Si_left_behind": ["O"], "after_fs": 124, "steps_calculated": 90, "highest_rise_of_the_group's_centre_Å": 5.45, "kinetic_energy_along_the_normal_eV": 4.93, "binding_that_remains_eV": 0.15, "spare_eV": 4.62, "drift_of_the_total_energy_%_of_the_kick": 1.3}], "the_slowest_flight_that_left": {"about": "In r²SCAN, after the kick of 16.15 eV. The rise, the kinetic energy and the pull are along the normal, for the centre of mass of the kicked atoms with any ligands that hung on them, less any that have broken away. Their moment is that within the PAW spheres, which hold only part of it.", "columns": ["fs", "rise_Å", "kinetic_energy_eV", "the_cell's_potential_energy_eV", "pull_back_eV_per_Å", "moment_μB"], "rows": [[7.64, 0.53, 13.16, 2.84, 7.98, 0.0], [16.3, 1.05, 9.35, 5.81, 6.24, 0.0], [25.28, 1.5, 6.97, 7.06, 4.41, 0.0], [37.28, 2.02, 4.84, 7.46, 3.9, 0.0], [50.78, 2.51, 3.72, 8.09, 0.27, 0.0], [65.63, 3.01, 3.06, 8.8, 2.26, 0.0], [83.02, 3.51, 2.37, 8.13, 0.31, 0.36], [100.85, 4.0, 2.18, 8.67, 1.43, 0.4], [123.35, 4.52, 1.15, 10.77, 2.2, 0.47], [157.85, 5.01, 0.4, 10.94, -0.18, 0.01]], "hardest_pull_eV_per_Å": 7.98, "at_a_rise_of_Å": 0.53, "as_SiO_comes_clear": {"angle_from_the_normal_deg": 55, "kinetic_energy_of_its_sideways_motion_eV": 1.28, "kinetic_energy_of_its_rotation_and_vibration_eV": 0.7, "kinetic_energy_of_the_slab_eV": 2.72, "largest_move_of_an_atom_of_the_slab_Å": 1.5}}, "tests_of_the_method": {"The frozen removal energy in r²SCAN on a Γ-centred 3×3 mesh": {"eV": 13.3, "difference_eV": 0.0, "difference_%": 0.0}}, "structure": {"about": "In Å, with atoms counted from 0.", "cell": [[11.067, 0.0, 0.0], [0.0, 11.067, 0.0], [0.0, 0.0, 25.4]], "symbols": ["Si", "Si", "Ge", "Si", "Ge", "Si", "Ge", "Ge", "Ge", "Si", "Ge", "Si", "Si", "Si", "Ge", "Ge", "H", "H", "H", "H", "H", "H", "H", "H", "H", "H", "H", "H", "H", "H", "H", "H", "Si", "Ge", "Ge", "Si", "Ge", "Si", "Si", "Ge", "Si", "Ge", "Si", "Ge", "Si", "Ge", "Ge", "Si", "Ge", "Si", "Si", "Ge", "Si", "Ge", "Ge", "Si", "Ge", "Si", "Si", "Ge", "Ge", "Ge", "Si", "Si", "Si", "Ge", "Si", "Ge", "Si", "Ge", "Si", "Ge", "H", "H", "H", "H", "H", "H", "H", "H", "O", "O", "O", "O"], "positions": [[8.3, 5.533, 2.959], [0.0, 8.3, 2.959], [8.3, 0.0, 2.959], [0.0, 2.767, 2.959], [2.767, 5.533, 2.959], [5.533, 8.3, 2.959], [2.767, 0.0, 2.959], [5.533, 2.767, 2.959], [9.683, 4.15, 4.343], [1.383, 6.917, 4.343], [9.683, 9.683, 4.343], [1.383, 1.383, 4.343], [4.15, 4.15, 4.343], [6.917, 6.917, 4.343], [4.15, 9.683, 4.343], [6.917, 1.383, 4.343], [7.483, 4.721, 2.046], [9.133, 6.326, 2.044], [0.831, 9.102, 2.049], [10.237, 7.505, 2.044], [7.467, 10.225, 2.018], [9.121, 0.841, 2.006], [10.257, 1.954, 2.036], [0.807, 3.582, 2.037], [3.584, 6.371, 2.0], [1.93, 4.685, 2.029], [6.342, 9.119, 2.042], [4.724, 7.488, 2.036], [1.928, 10.234, 2.017], [3.598, 0.842, 2.015], [6.372, 3.599, 2.017], [4.704, 1.916, 2.021], [0.045, 5.521, 5.703], [2.772, 8.247, 5.734], [11.088, 0.045, 5.782], [2.714, 2.801, 5.695], [5.522, 5.532, 5.712], [8.256, 8.314, 5.677], [5.529, 11.059, 5.722], [8.364, 2.729, 5.805], [1.345, 4.137, 7.147], [4.155, 6.899, 7.249], [1.418, 9.655, 7.044], [4.082, 1.359, 7.042], [6.922, 4.156, 7.027], [9.665, 6.926, 6.985], [6.899, 9.676, 7.153], [9.777, 1.41, 7.291], [2.701, 5.474, 8.653], [5.54, 8.314, 8.641], [2.838, 10.886, 8.403], [5.558, 2.762, 8.359], [8.151, 5.65, 8.287], [11.075, 8.323, 8.394], [8.352, 11.059, 8.607], [-0.115, 2.995, 8.659], [4.294, 4.102, 9.927], [6.911, 6.85, 9.833], [4.169, 9.728, 9.919], [6.901, 1.456, 9.916], [9.453, 4.422, 9.775], [1.276, 6.98, 9.988], [9.643, 9.502, 9.871], [1.655, 1.54, 10.725], [6.044, 5.123, 11.113], [8.675, 7.752, 11.116], [5.175, 0.414, 11.154], [7.755, 3.383, 11.162], [10.446, 6.086, 11.147], [2.461, 8.694, 11.283], [0.721, 10.217, 12.049], [3.703, 2.32, 11.445], [8.248, 8.237, 12.517], [5.615, -0.072, 12.493], [8.249, 3.059, 12.587], [10.74, 5.596, 12.522], [3.118, 8.036, 12.52], [0.284, 9.84, 13.41], [3.638, 2.776, 12.913], [5.651, 5.55, 12.485], [-0.544, 10.248, 11.032], [1.786, 0.532, 9.454], [1.153, 11.796, 12.054], [0.604, 2.613, 10.118]], "held_atoms": [0, 1, 2, 3, 4, 5, 6, 7, 8, 9, 10, 11, 12, 13, 14, 15, 16, 17, 18, 19, 20, 21, 22, 23, 24, 25, 26, 27, 28, 29, 30, 31], "kicked_atoms": [63, 83, 82], "direction_of_the_kick": [0, 0, 1], "moves_of_over_0.2_Å_by_the_end_of_the_trial_at_16.15_eV": {"Si 32": [-0.17, 0.14, -0.03], "Si 40": [0.05, 0.22, -0.18], "Si 42": [-0.16, 0.18, 0.1], "Ge 43": [0.09, 0.13, -0.17], "Si 44": [0.05, 0.07, 0.22], "Ge 45": [0.08, 0.04, 0.29], "Ge 46": [0.04, 0.02, 0.24], "Si 49": [-0.15, 0.18, 0.18], "Si 50": [-0.23, 0.34, -0.09], "Si 52": [0.25, -0.17, 0.3], "Ge 53": [-0.02, 0.14, 0.27], "Ge 54": [0.05, 0.02, 0.28], "Si 55": [0.27, -0.25, -0.43], "Ge 56": [-0.15, -0.17, 0.33], "Si 58": [-0.29, 0.2, 0.14], "Ge 60": [0.43, -0.43, 0.27], "Ge 61": [0.08, 0.16, 0.18], "Si 62": [0.21, 0.27, 0.63], "Si 63": [-1.61, -1.67, 6.11], "Ge 65": [0.05, -0.14, 0.23], "Si 66": [0.01, 0.0, 0.33], "Ge 69": [0.02, 0.17, 0.48], "Si 70": [-0.25, 0.18, 0.87], "Ge 71": [0.22, 0.03, 0.65], "H 72": [-0.04, -0.46, 0.28], "H 73": [0.07, -0.14, 0.24], "H 74": [-0.14, -0.13, 0.11], "H 76": [0.45, -0.12, -0.16], "H 77": [-0.69, -0.49, 0.12], "H 78": [-0.42, -0.14, 0.53], "H 79": [0.23, -0.08, 0.13], "O 80": [0.24, 0.51, 0.41], "O 81": [-0.62, 0.82, -0.6], "O 82": [-0.23, -0.03, 1.48], "O 83": [0.72, -2.59, 7.42]}}, "run_times": ["r²SCAN relaxation in VASP (84 atoms): 670 s on 32 vCPUs (AMD EPYC).", "single point in VASP (r²SCAN), 7 runs (81 to 84 atoms): 97 to 519 s each on 32 vCPUs (AMD EPYC, Intel Xeon).", "single points of a free atom or molecule in VASP, in several spin states (r²SCAN), 4 runs (2 to 3 atoms): 38 to 74 s each on 16 vCPUs (AMD EPYC, Intel Xeon).", "a leg of a r²SCAN trajectory in VASP, 12 runs (84 atoms): 417 to 4,977 s each on 32 vCPUs (AMD EPYC, Intel Xeon).", "single points in VASP (r²SCAN, r²SCAN+rVV10, PBEsol, RPBE), 2 runs (81 to 84 atoms): 255 to 452 s each on 32 vCPUs (AMD EPYC).", "single points of a free atom or molecule in VASP, in several spin states (r²SCAN, r²SCAN+rVV10, PBEsol, RPBE) (3 atoms): 140 s on 16 vCPUs (Intel Xeon).", "r²SCAN single point in VASP, with Bader's charges by critic2 (84 atoms): 148 s on 32 vCPUs (AMD EPYC).", "single points in VASP (r²SCAN, HSE06), 2 runs (81 to 84 atoms): 1,389 to 2,788 s each on 32 vCPUs (Intel Xeon).", "single points of a free atom or molecule in VASP, in several spin states (r²SCAN, HSE06) (3 atoms): 149 s on 16 vCPUs (AMD EPYC)."]}